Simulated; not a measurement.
{"formula": "RbLiNd2S4", "space_group": "Cmcm", "property": "refractive index and optical absorption", "method": {"name": "r²SCAN+rVV10 by independent particles, moved to HSE06's gap, without excitons, local fields, phonons or spin–orbit coupling", "program": "our DFT code", "known_error": "We have no test with 4f electrons held in the core, and in our tests on 54 other crystals with direct gaps over 1.2 eV, it missed the refractive index measured below the gap by 3% on average."}, "notes": ["The 4f electrons of Nd are held in the core, so every transition from or to them is missing, and the real crystal can absorb light below these onsets.", "The onsets share the error of HSE06's gap. In our tests on six semiconductors with 4f electrons in the core, HSE06's gap was narrower than the measured one, mostly an edge of absorption, by 0.35 eV on average and by up to 0.6.", "Coordinates of k are in the reciprocal axes of the conventional cell.", "The remaining notes are on the crystal's structure and ground state.", "Nd is calculated as trivalent, with its 4f electrons held in the core, so their moment and levels are left out. Its PAW file is pslibrary's, regenerated with an added f projector that was set by agreement with VASP.", "The gap in r²SCAN+rVV10 is usually too narrow, but the 4f levels that are left out, above all Pr's and Tb's, can really lie inside a wide gap, and make the real one narrower still."], "values": {"refractive_index_at_long_wavelengths": 2.25, "electronic_permittivity": 5.04, "refractive_index_at_589_nm": 2.37, "refractive_index_at_589_nm_by_polarisation": {"along a": 2.41, "along b": 2.34, "along c": 2.37}, "birefringence_at_long_wavelengths": 0.052, "birefringence_at_589_nm": 0.07, "abbe_number": null, "onset_of_direct_absorption_at_1_per_μm_eV": 3.06, "onset_above_band_gap_eV": 0.44, "onset_of_direct_absorption_at_10_per_μm_eV": 3.44, "direct_absorption_at_589_nm_per_μm": 0, "efficiency_of_an_ideal_solar_cell_0.5_μm_thick_by_direct_absorption_percent": 3.8}, "structure": {"cell": {"a": 4.153, "b": 13.885, "c": 14.255}, "sites": [["Rb", "4c", 0, 0.1063, 0.25], ["Li", "4c", 0, 0.8323, 0.25], ["Nd", "8f", 0, 0.366, 0.0602], ["S", "4a", 0, 0, 0], ["S", "4c", 0, 0.4206, 0.25], ["S", "8f", 0, 0.2611, 0.6095]], "relaxed_in": "r²SCAN+rVV10", "starting_structure": "a calculated one from the Alexandria database"}, "ground_state": {"method": "r²SCAN+rVV10", "program": "our DFT code", "energy_above_hull_meV_per_atom": 0, "magnetic_order_without_4f_moments": "none"}, "notes_on_the_results": {"notes": ["Every transition is moved up by 0.56 eV, which makes the least direct gap 2.67 eV, as in HSE06. The band gap in HSE06 is 2.62 eV, and without phonons nothing is absorbed between the two.", "The transition across r²SCAN+rVV10's least direct gap, at a point near k = (0, 1, 0.33), is forbidden or nearly so: its Kane energy 2|p|²/m is under 0.01 eV. The first transition at that point whose mean Kane energy is 1 eV or more lies 0.65 eV higher.", "Direct absorption that is under 1 per μm, but can still matter in a thick piece, begins at the least direct gap of 2.67 eV.", "Some polarisation reaches 1 per μm at 3.04 eV, and at 3.22 eV all of them do, a spread of 0.18 eV. By axis, it is first reached at 3.04 eV along a, 3.22 eV along b and 3.22 eV along c.", "Up to 10 eV, the mean ε₂, smoothed by 0.1 eV, has peaks of 1.8 at 3.5 eV, 6.4 at 4.7 eV and 6.8 at 7.0 eV.", "The mean index rises by 0.1147 from 656 to 486 nm, for an Abbe number of 12.0, which doesn't count, since the crystal absorbs at or near those wavelengths.", "Sunlight (AM1.5G) offers 4.8 mA/cm² above the band gap of 2.62 eV, of which a film 500 nm thick on a mirror, with no reflection at its front, absorbs 1.8. With only the radiative loss of a perfect absorber with that gap, a film's efficiency would be 3.8%."]}, "run_times": {"this_property": ["Our DFT code, HSE06 single point with band energies (16 atoms, 24 k-points, bands at 5 k-points): 93 s on 16 vCPUs (AMD EPYC).", "Our DFT code, r²SCAN+rVV10 single point with independent-particle optics (16 atoms, 48 k-points, 24-point k-mesh for the optics, 153 bands, k·p interpolation between the k-points): 2.2 min on 4 vCPUs (Intel Xeon).", "Our DFT code, r²SCAN+rVV10 single point with independent-particle optics (16 atoms, 48 k-points, 1 k-point for the optics, 49 empty bands): 54 s on 4 vCPUs (Intel Xeon).", "Together these used 37 vCPU-minutes."]}}